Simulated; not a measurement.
{"formula": "Cs3BeF5", "space_group": "I4/mcm", "property": "refractive index and optical absorption", "method": {"name": "r²SCAN by independent particles, moved to HSE06's gap, without excitons, local fields, phonons or spin–orbit coupling", "program": "dft", "known_error": "In our tests on 54 crystals with direct gaps over 1.2 eV, it missed the refractive index measured below the gap by 3% on average, while Abbe numbers were about a quarter too high, and absorption near the edge was often only half the measured."}, "notes": ["The onsets rest on HSE06's gap, which is too narrow in such halides, and leave out excitons, which lower a real edge and so take back part of that error. In our tests on five, that gap lay from 1.5 eV under the measured edge of absorption to 0.3 above it.", "The remaining notes are on the crystal's structure and ground state.", "The gap of a halide in r²SCAN is typically 25 to 35% too narrow, by our tests."], "values": {"refractive_index_at_long_wavelengths": 1.5, "electronic_permittivity": 2.26, "refractive_index_at_589_nm": 1.51, "birefringence_at_long_wavelengths": 0.0, "birefringence_at_589_nm": 0.0, "abbe_number": 87, "onset_of_direct_absorption_at_1_per_μm_eV": 8.78, "onset_above_band_gap_eV": 0.75, "onset_of_direct_absorption_at_10_per_μm_eV": 9.46, "direct_absorption_at_589_nm_per_μm": 0, "efficiency_of_an_ideal_solar_cell_0.5_μm_thick_by_direct_absorption_percent": 0.0}, "structure": {"cell": {"a": 7.917, "c": 11.77}, "sites": [["Cs", "4a", 0, 0, 0.25], ["Cs", "8h", 0.1804, 0.6804, 0], ["Be", "4b", 0, 0.5, 0.25], ["F", "4c", 0, 0, 0], ["F", "16l", 0.1135, 0.6135, 0.3272]], "relaxed_in": "r²SCAN", "starting_structure": "a calculated one from the Alexandria database"}, "ground_state": {"method": "r²SCAN", "program": "dft", "energy_above_hull_meV_per_atom": 0, "magnetic_order": "none"}, "notes_on_the_results": {"notes": ["Every transition is moved up by 1.11 eV, which makes the least direct gap 8.04 eV, as in HSE06. That is also its band gap.", "The transition across r²SCAN's least direct gap, at Γ, is weak: its Kane energy 2|p|²/m is 0.59 eV, as a mean over polarisations (0.56 across c and 0.64 along c). That is summed over the 3 transitions within about 0.03 eV of the lowest. The first transition at that point whose mean Kane energy is 1 eV or more lies 1.22 eV higher.", "Direct absorption that is under 1 per μm, but can still matter in a thick piece, begins at the least direct gap of 8.04 eV.", "Some polarisation reaches 1 per μm at 8.75 eV, and at 9.02 eV all of them do, a spread of 0.28 eV. By axis, it is first reached at 8.75 eV across c and 9.02 eV along c.", "Up to 15 eV, the mean ε₂, smoothed by 0.1 eV, has peaks of 2.0 at 11.0 eV and 4.9 at 14.5 eV."]}, "run_times": {"this_property": ["HSE06 single point with band energies (18 atoms, 16 k-points, bands at 3 k-points): 14 s on 16 vCPUs (Intel Xeon).", "r²SCAN single point with independent-particle optics (18 atoms, 75 k-points, 146 bands, k·p interpolation between the k-points): 51 s on 4 vCPUs (Intel Xeon).", "r²SCAN single point with independent-particle optics (18 atoms, 75 k-points, 1 k-point for the optics, 51 empty bands): 23 s on 4 vCPUs (Intel Xeon).", "Together these used 8.7 vCPU-minutes."]}}